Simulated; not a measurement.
{"material": "amorphous SiO₂/largely crystalline HfO₂ with an oxide layer of 75% Nb and 25% Lu", "family": "dipole layers between amorphous silica and largely crystalline hafnia", "design": {"dopant": "Lu", "codopant": "Nb", "share": 75}, "added_cations_1e14_per_cm2": {"Lu": 1.81, "Nb": 5.44}, "method": "Learned potentials made this structure. NEP89 quenched the two films, and PET-MAD relaxed them, and then, with every mass set to 25 u, melted the middle of the stack at 5000 K, held it at 3200 K for 4.5 ps, cooled it to 1400 K in 9 ps and then to 100 K, and relaxed it. r²SCAN at 500 eV (PAW, Γ point, dipole correction) then relaxed it for up to 12 steps, towards 0.12 eV/Å. Atoms tagged 0 stayed where the potentials put them, and those tagged 2 moved as one body. The undoped stacks' and crystalline oxides' values were calculated beforehand in the DFT code, with the same PAW files. A threshold shift is the vacuum step of a blank, which is the same stack with a layer of HfO₂, less this stack's.", "check_against_measurements": "This method missed its check: for six elements, differences between mean shifts were 0.32 V off, where 0.25 was allowed and predicting no change gives 0.44. That supports a large change's direction, and not its size. The other quantities are unchecked. No measured shift was compared for Lu. No measured shift was compared for Nb.", "limits": "There is no silicon channel, gate metal or fixed charge, and the layer was put at the interface by hand. The potentials have no explicit long-range electrostatics. PET-MAD's energies favour large dipoles more than r²SCAN's do, so it probably exaggerates differences between layers. The slab's free faces can set its gap. The melt's height is fixed by an assumed volume for each oxide, which the added thickness mostly repeats.", "note": "This is one small glass. Its step scatters from glass to glass by 0.6 to 1.2 V, depending on the layer, so only the mean of many is a prediction. A state's shares are as the DFT code divides it among the atoms, and another division would give other shares.", "zero_of_the_shifts": "The blank only adds HfO₂ to HfO₂, which should shift nothing, yet its vacuum step lies 0.26 ± 0.05 V from that of the stack with no layer, for an unknown cause. So the zero of these shifts is unsure by about that much, and those from the blank were mostly more negative than the measured ones. This layer's mean shift is negative from the blank and positive from the stack with no layer, so the calculation doesn't show which way it moves a threshold.", "threshold_shift_of_all_cells_V": {"mean": -0.07, "standard_error": 0.066, "cells": 128, "mean_from_the_stack_with_no_layer": 0.194}, "r2SCAN": {"vacuum_step_hafnia_less_silica_eV": -1.415, "slab_gap_eV": 3.348, "highest_filled_state_shares": {"O": 0.95, "Si": 0.0, "Hf": 0.05, "Nb": 0.0, "Lu": 0.0}, "lowest_empty_state_shares": {"O": 0.33, "Si": 0.01, "Hf": 0.03, "Nb": 0.62, "Lu": 0.01}, "threshold_shift_V": -0.229, "largest_force_left_eV_per_angstrom": 0.114, "dopants": {"Lu": {"effective_coordination_number": 4.8, "oxygen_bond_angstrom": 2.162, "share_of_its_oxygens_on_Si": 0.22, "share_of_its_oxygens_on_Hf": 0.44}, "Nb": {"effective_coordination_number": 4.5, "oxygen_bond_angstrom": 1.905, "share_of_its_oxygens_on_Si": 0.32, "share_of_its_oxygens_on_Hf": 0.44}}, "Si_O_Si_bridges": 40, "oxygens_on_one_Si": 16, "O_O_bonds": 0}, "structure_from_the_learned_potentials": {"cell_angstrom": [10.5, 10.5, 30.0], "elements": "O O O O O O Si Si Si O O O Si O Si Si Si Si O O O O O Si O O O Si O O Si O O O Si O O O Si O O Si O O O O O Si Si O Si O O O O O Si O O Si O Si O Si Si Si O O Si O O O O Hf Hf O Hf Hf O O Hf O O O Hf O O O O O O O Hf O Hf O O O O O Hf Hf O O O Hf Hf Hf O Hf O Hf O O O Hf O Hf O O O O O Hf O O O O O Hf O O Hf O Hf O O O Hf O O Hf Hf O Nb O O O O O O O O Lu O O O O Nb O O Nb Lu O Nb Nb O Nb O O", "tags": "11001100000011010001100001110101101101101100000100001011100001010101011112222112122221212122212121222122211211112112121221211112221211111111221211111111111111111111111111", "positions_angstrom": [[1.791, 5.908, 12.553], [3.478, 5.247, 10.633], [2.245, 6.961, 6.1], [9.739, 0.756, 5.313], [0.71, 1.216, 11.151], [7.525, 1.915, 12.792], [4.377, 3.445, 6.881], [8.325, 4.834, 6.662], [2.793, 5.748, 7.028], [3.972, 4.904, 6.249], [1.731, 2.239, 8.952], [9.006, 8.667, 5.641], [8.79, 1.941, 16.311], [9.004, 0.942, 17.548], [6.05, 4.673, 8.89], [8.708, 4.26, 10.394], [5.438, 9.182, 6.718], [8.047, 7.608, 6.438], [8.058, 1.578, 7.084], [1.441, 3.7, 11.133], [3.816, 7.884, 10.589], [2.16, 9.079, 7.851], [0.265, 2.458, 6.89], [9.608, 6.411, 8.673], [4.755, 3.789, 8.442], [7.192, 3.987, 9.834], [8.178, 9.239, 15.678], [0.799, 10.133, 11.436], [3.973, 8.956, 6.042], [6.017, 3.974, 13.138], [6.451, 1.424, 6.962], [8.53, 4.196, 11.977], [3.355, 3.863, 12.911], [10.213, 9.863, 7.52], [5.419, 6.199, 15.822], [9.768, 3.108, 9.89], [1.187, 9.284, 5.443], [5.6, 6.093, 9.524], [4.683, 3.109, 13.446], [9.506, 5.06, 7.774], [9.292, 5.788, 10.129], [2.49, 4.717, 11.778], [5.422, 9.258, 8.361], [1.712, 4.614, 7.5], [3.032, 2.526, 6.768], [6.487, 8.022, 6.311], [5.645, 2.652, 6.25], [4.041, 6.494, 9.794], [9.346, 2.083, 6.224], [3.34, 6.514, 8.341], [2.411, 8.58, 6.315], [6.914, 4.845, 7.508], [6.633, 0.02, 10.563], [8.411, 7.38, 8.047], [2.293, 9.663, 11.977], [7.067, 4.059, 18.79], [0.767, 2.553, 10.259], [0.404, 7.352, 8.444], [8.251, 6.157, 5.725], [1.647, 2.975, 7.522], [6.047, 0.08, 6.158], [3.753, 9.346, 11.296], [5.942, 1.275, 8.495], [7.588, 3.525, 13.093], [10.173, 9.781, 5.899], [5.49, 0.013, 9.376], [8.738, 3.546, 5.74], [4.065, 10.491, 10.155], [0.667, 8.96, 8.464], [4.913, 1.654, 12.75], [10.276, 9.835, 12.662], [9.265, 3.421, 16.698], [0.187, 4.228, 19.013], [1.997, 4.401, 23.154], [8.994, 4.395, 23.16], [0.245, 0.26, 22.863], [0.25, 6.984, 24.256], [7.295, 7.924, 20.522], [7.66, 9.252, 18.916], [7.248, 5.51, 22.876], [0.059, 7.863, 20.654], [7.248, 0.261, 22.87], [5.499, 5.841, 24.687], [0.229, 2.981, 22.672], [3.746, 1.732, 24.255], [2.124, 1.273, 16.334], [1.995, 0.592, 24.673], [5.531, 6.835, 20.86], [5.494, 3.029, 24.64], [6.707, 6.961, 18.706], [2.005, 8.284, 24.619], [3.764, 8.234, 22.667], [0.241, 1.733, 24.255], [1.586, 6.497, 17.882], [3.755, 6.987, 24.255], [4.521, 5.865, 14.578], [9.001, 8.282, 24.633], [4.691, 2.019, 17.441], [2.001, 5.845, 24.679], [1.988, 3.031, 24.622], [5.5, 9.646, 23.151], [8.902, 5.201, 15.915], [8.997, 0.586, 24.68], [3.75, 0.261, 22.861], [5.505, 8.283, 24.63], [7.298, 3.099, 20.493], [2.026, 10.166, 19.175], [5.5, 4.396, 23.163], [8.275, 4.139, 14.415], [0.04, 2.897, 20.57], [8.998, 4.105, 21.081], [5.649, 5.35, 19.233], [5.492, 0.586, 24.678], [2.203, 9.213, 17.367], [0.698, 1.104, 19.559], [7.244, 1.733, 24.262], [3.673, 6.046, 19.273], [8.996, 9.646, 23.153], [0.14, 8.992, 18.913], [9.003, 5.839, 24.684], [3.754, 2.982, 22.674], [3.685, 0.729, 19.526], [3.752, 5.508, 22.87], [3.629, 7.538, 20.744], [6.422, 1.382, 19.759], [2.039, 4.03, 15.581], [5.244, 7.795, 16.387], [8.988, 3.03, 24.638], [7.242, 2.979, 22.677], [1.998, 9.65, 23.147], [8.942, 6.828, 20.511], [0.246, 5.507, 22.87], [3.467, 7.372, 17.506], [5.657, 4.21, 20.964], [9.243, 0.083, 19.3], [1.846, 4.026, 20.956], [2.029, 9.215, 20.944], [1.704, 6.646, 20.609], [0.408, 7.666, 16.673], [5.639, 9.466, 20.924], [0.244, 8.232, 22.67], [7.252, 6.986, 24.262], [7.24, 8.166, 17.129], [7.254, 8.231, 22.672], [6.344, 0.377, 12.384], [4.738, 5.51, 17.166], [4.485, 2.764, 15.066], [9.548, 1.241, 14.986], [9.055, 9.39, 21.053], [2.496, 7.597, 15.648], [4.918, 9.507, 12.407], [9.052, 7.116, 17.173], [0.115, 6.124, 15.396], [2.448, 9.844, 15.349], [0.531, 9.397, 10.016], [2.752, 3.668, 18.273], [7.608, 9.848, 13.285], [7.052, 6.195, 15.878], [9.265, 10.016, 14.344], [3.912, 8.631, 19.07], [0.308, 9.177, 15.246], [5.363, 0.006, 19.353], [2.364, 5.801, 14.5], [4.478, 10.498, 15.103], [2.996, 2.865, 16.542], [5.536, 1.038, 16.178], [8.893, 1.671, 20.448], [1.832, 4.975, 19.306], [7.226, 1.794, 15.803], [5.868, 10.105, 17.455]]}, "structure_after_r2SCAN": {"cell_angstrom": [10.5, 10.5, 30.0], "elements": "O O O O O O Si Si Si O O O Si O Si Si Si Si O O O O O Si O O O Si O O Si O O O Si O O O Si O O Si O O O O O Si Si O Si O O O O O Si O O Si O Si O Si Si Si O O Si O O O O Hf Hf O Hf Hf O O Hf O O O Hf O O O O O O O Hf O Hf O O O O O Hf Hf O O O Hf Hf Hf O Hf O Hf O O O Hf O Hf O O O O O Hf O O O O O Hf O O Hf O Hf O O O Hf O O Hf Hf O Nb O O O O O O O O Lu O O O O Nb O O Nb Lu O Nb Nb O Nb O O", "tags": "11001100000011010001100001110101101101101100000100001011100001010101011112222112122221212122212121222122211211112112121221211112221211111111221211111111111111111111111111", "positions_angstrom": [[1.895, 5.779, 12.659], [3.507, 5.225, 10.658], [2.245, 6.961, 6.1], [9.739, 0.756, 5.313], [0.699, 1.174, 11.162], [7.648, 1.825, 12.748], [4.377, 3.445, 6.881], [8.325, 4.834, 6.662], [2.793, 5.748, 7.028], [3.972, 4.904, 6.249], [1.731, 2.239, 8.952], [9.006, 8.667, 5.641], [8.868, 1.65, 16.455], [9.094, 0.65, 17.693], [6.05, 4.673, 8.89], [8.71, 4.265, 10.42], [5.438, 9.182, 6.718], [8.047, 7.608, 6.438], [8.058, 1.578, 7.084], [1.538, 3.608, 11.196], [3.815, 7.868, 10.58], [2.16, 9.079, 7.851], [0.265, 2.458, 6.89], [9.608, 6.411, 8.673], [4.755, 3.789, 8.442], [7.2, 3.989, 9.835], [8.267, 8.938, 15.76], [0.817, 10.091, 11.453], [3.973, 8.956, 6.042], [6.136, 3.843, 13.322], [6.451, 1.424, 6.962], [8.509, 4.217, 12.004], [3.496, 3.751, 12.937], [10.213, 9.863, 7.52], [5.519, 5.906, 15.984], [9.808, 3.131, 9.951], [1.187, 9.284, 5.443], [5.603, 6.091, 9.524], [4.787, 2.977, 13.554], [9.506, 5.06, 7.774], [9.286, 5.793, 10.131], [2.598, 4.62, 11.834], [5.422, 9.258, 8.361], [1.712, 4.614, 7.5], [3.032, 2.526, 6.768], [6.487, 8.022, 6.311], [5.645, 2.652, 6.25], [4.041, 6.476, 9.798], [9.346, 2.083, 6.224], [3.34, 6.514, 8.341], [2.411, 8.58, 6.315], [6.914, 4.845, 7.508], [6.686, -0.035, 10.55], [8.411, 7.38, 8.047], [2.329, 9.653, 11.939], [7.163, 3.75, 18.963], [0.797, 2.527, 10.29], [0.404, 7.352, 8.444], [8.251, 6.157, 5.725], [1.647, 2.975, 7.522], [6.047, 0.08, 6.158], [3.794, 9.332, 11.286], [5.942, 1.275, 8.495], [7.7, 3.412, 13.141], [10.173, 9.781, 5.899], [5.526, 0.005, 9.382], [8.738, 3.546, 5.74], [4.105, 10.497, 10.167], [0.667, 8.96, 8.464], [5.037, 1.546, 12.812], [10.344, 9.737, 12.715], [9.346, 3.142, 16.808], [0.267, 3.925, 19.175], [2.084, 4.053, 23.324], [9.081, 4.047, 23.33], [0.332, -0.089, 23.032], [0.337, 6.636, 24.425], [7.389, 7.626, 20.67], [7.735, 8.969, 19.055], [7.335, 5.162, 23.045], [0.152, 7.556, 20.814], [7.335, -0.087, 23.039], [5.586, 5.493, 24.856], [0.316, 2.633, 22.841], [3.833, 1.383, 24.425], [2.18, 1.028, 16.434], [2.082, 0.243, 24.842], [5.634, 6.521, 21.01], [5.581, 2.681, 24.809], [6.816, 6.666, 18.853], [2.092, 7.936, 24.788], [3.851, 7.885, 22.837], [0.328, 1.385, 24.424], [1.672, 6.24, 18.047], [3.842, 6.638, 24.424], [4.573, 5.6, 14.77], [9.088, 7.934, 24.802], [4.751, 1.764, 17.53], [2.088, 5.496, 24.848], [2.075, 2.683, 24.791], [5.587, 9.298, 23.32], [9.016, 4.928, 16.028], [9.084, 0.238, 24.85], [3.836, -0.087, 23.03], [5.592, 7.935, 24.8], [7.376, 2.785, 20.659], [2.117, 9.87, 19.351], [5.587, 4.047, 23.333], [8.481, 3.924, 14.46], [0.126, 2.596, 20.734], [9.083, 3.782, 21.253], [5.75, 5.049, 19.39], [5.578, 0.238, 24.848], [2.298, 8.962, 17.523], [0.785, 0.796, 19.746], [7.331, 1.384, 24.432], [3.763, 5.743, 19.434], [9.083, 9.297, 23.323], [0.235, 8.694, 19.071], [9.09, 5.491, 24.854], [3.841, 2.634, 22.844], [3.774, 0.436, 19.66], [3.839, 5.16, 23.04], [3.729, 7.222, 20.904], [6.488, 1.074, 19.928], [2.106, 3.748, 15.625], [5.349, 7.499, 16.552], [9.074, 2.681, 24.808], [7.329, 2.631, 22.847], [2.085, 9.302, 23.317], [9.034, 6.529, 20.669], [0.333, 5.159, 23.039], [3.56, 7.086, 17.66], [5.741, 3.897, 21.129], [9.332, -0.214, 19.452], [1.94, 3.705, 21.104], [2.119, 8.903, 21.116], [1.788, 6.336, 20.77], [0.503, 7.416, 16.815], [5.721, 9.148, 21.072], [0.331, 7.884, 22.839], [7.339, 6.638, 24.431], [7.339, 7.88, 17.267], [7.341, 7.882, 22.842], [6.446, 0.28, 12.4], [4.864, 5.213, 17.337], [4.547, 2.552, 15.145], [9.625, 0.958, 15.127], [9.14, 9.082, 21.21], [2.578, 7.343, 15.816], [4.976, 9.446, 12.382], [9.148, 6.849, 17.294], [0.239, 5.866, 15.543], [2.521, 9.595, 15.498], [0.521, 9.375, 10.022], [2.82, 3.433, 18.344], [7.647, 9.775, 13.411], [7.15, 5.88, 16.013], [9.342, 9.76, 14.433], [3.989, 8.327, 19.228], [0.395, 8.912, 15.344], [5.446, -0.304, 19.491], [2.412, 5.57, 14.619], [4.549, 10.255, 15.203], [3.066, 2.611, 16.617], [5.609, 0.778, 16.287], [8.976, 1.37, 20.585], [1.915, 4.675, 19.457], [7.306, 1.553, 15.949], [5.944, 9.855, 17.586]]}, "run_times": ["melt and quench of 2 cells with the learned potential PET-MAD, 64 runs (170 atoms): 2,197 to 5,024 s each on 4 vCPUs (AMD EPYC, Intel Xeon).", "r²SCAN relaxation, 128 runs (170 atoms): 110 to 1,292 s each on 16 vCPUs (AMD EPYC, Intel Xeon).", "HSE06 single point, 4 runs (170 atoms): 473 to 808 s each on 16 vCPUs (AMD EPYC, Intel Xeon)."]}